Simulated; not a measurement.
{"material": "amorphous SiO₂/largely crystalline HfO₂ with an oxide layer of 50% Bi and 50% Ca", "family": "dipole layers between amorphous silica and largely crystalline hafnia", "design": {"dopant": "Ca", "codopant": "Bi", "share": 50}, "added_cations_1e14_per_cm2": {"Bi": 3.63, "Ca": 3.63}, "method": "Learned potentials made this structure. NEP89 quenched the two films, and PET-MAD relaxed them, and then, with every mass set to 25 u, melted the middle of the stack at 5000 K, held it at 3200 K for 4.5 ps, cooled it to 1400 K in 9 ps and then to 100 K, and relaxed it. r²SCAN at 500 eV (PAW, Γ point, dipole correction) then relaxed it for up to 12 steps, towards 0.12 eV/Å. Atoms tagged 0 stayed where the potentials put them, and those tagged 2 moved as one body. The undoped stacks' and crystalline oxides' values were calculated beforehand in the DFT code, with the same PAW files. A threshold shift is the vacuum step of a blank, which is the same stack with a layer of HfO₂, less this stack's.", "check_against_measurements": "This method missed its check: for six elements, differences between mean shifts were 0.32 V off, where 0.25 was allowed and predicting no change gives 0.44. That supports a large change's direction, and not its size. The other quantities are unchecked. No measured shift was compared for Bi. No measured shift was compared for Ca.", "limits": "There is no silicon channel, gate metal or fixed charge, and the layer was put at the interface by hand. The potentials have no explicit long-range electrostatics. PET-MAD's energies favour large dipoles more than r²SCAN's do, so it probably exaggerates differences between layers. The slab's free faces can set its gap. The melt's height is fixed by an assumed volume for each oxide, which the added thickness mostly repeats.", "note": "This is one small glass. Its step scatters from glass to glass by 0.6 to 1.2 V, depending on the layer, so only the mean of many is a prediction. A state's shares are as the DFT code divides it among the atoms, and another division would give other shares.", "zero_of_the_shifts": "The blank only adds HfO₂ to HfO₂, which should shift nothing, yet its vacuum step lies 0.26 ± 0.05 V from that of the stack with no layer, for an unknown cause. So the zero of these shifts is unsure by about that much, and those from the blank were mostly more negative than the measured ones.", "threshold_shift_of_all_cells_V": {"mean": -0.897, "standard_error": 0.081, "cells": 127, "mean_from_the_stack_with_no_layer": -0.626}, "r2SCAN": {"vacuum_step_hafnia_less_silica_eV": -1.367, "slab_gap_eV": 3.512, "highest_filled_state_shares": {"Si": 0.0, "O": 0.92, "Hf": 0.01, "Bi": 0.05, "Ca": 0.02}, "lowest_empty_state_shares": {"Si": 0.03, "O": 0.42, "Hf": 0.01, "Bi": 0.53, "Ca": 0.01}, "threshold_shift_V": 0.101, "largest_force_left_eV_per_angstrom": 0.078, "dopants": {"Bi": {"effective_coordination_number": 3.21, "oxygen_bond_angstrom": 2.161, "share_of_its_oxygens_on_Si": 0.31, "share_of_its_oxygens_on_Hf": 0.62}, "Ca": {"effective_coordination_number": 4.61, "oxygen_bond_angstrom": 2.329, "share_of_its_oxygens_on_Si": 0.47, "share_of_its_oxygens_on_Hf": 0.47}}, "Si_O_Si_bridges": 45, "oxygens_on_one_Si": 7, "O_O_bonds": 0}, "structure_from_the_learned_potentials": {"cell_angstrom": [10.5, 10.5, 29.0], "elements": "Si O Si O O O O O O Si O O Si O O O Si O O O Si O O O Si O O O O O Si O Si Si Si Si Si Si O O O O O Si Si O O O Si O O Si O Si Si O O Si O Si O O O O Si O O O O O Si O O O O Hf O O O O Hf O O Hf O Hf Hf O O O O O Hf O Hf O Hf O Hf Hf Hf O Hf O Hf O Hf O Hf O O Hf O O Hf O Hf O O O O O O Hf Hf Hf Hf O O O O Hf O O O O O O O O O Hf O O Bi O O Ca O Bi O Bi O Ca Ca O O O O O Ca Bi", "tags": "110101100111101110000000111110101111000111001001001010011001101110010001122221121222121211112112111212122211222112112211121112211222222211112212111111111111111111", "positions_angstrom": [[8.643, 5.247, 11.193], [8.672, 1.248, 12.851], [9.562, 9.841, 6.452], [0.05, 8.125, 12.065], [8.583, 8.67, 5.844], [9.931, 4.305, 10.987], [0.566, 2.334, 12.284], [3.155, 3.699, 8.007], [9.185, 4.072, 5.747], [3.508, 5.11, 11.442], [2.571, 0.482, 9.914], [10.426, 0.055, 11.23], [7.969, 7.689, 9.55], [2.905, 9.26, 7.74], [4.011, 8.976, 10.203], [5.52, 3.432, 9.72], [2.69, 9.455, 9.331], [1.441, 1.63, 7.443], [7.373, 2.01, 5.927], [2.531, 6.176, 7.457], [7.741, 3.559, 6.378], [5.068, 5.57, 7.737], [2.299, 7.861, 5.516], [6.284, 1.317, 8.198], [10.247, 0.94, 12.576], [1.267, 2.953, 9.737], [9.187, 8.712, 9.846], [4.708, 4.134, 11.912], [6.572, 10.275, 11.872], [8.574, 0.166, 7.469], [6.74, 8.666, 12.079], [7.752, 3.458, 8.034], [3.933, 7.724, 13.275], [6.775, 2.613, 9.061], [6.15, 3.393, 11.323], [7.082, 0.969, 12.933], [7.122, 0.737, 6.942], [2.515, 6.272, 5.839], [0.587, 4.054, 7.463], [3.654, 7.452, 14.839], [6.168, 2.31, 12.696], [3.493, 5.558, 9.877], [2.121, 0.061, 5.539], [1.067, 1.28, 5.874], [9.441, 7.517, 13.098], [4.037, 5.784, 5.363], [10.129, 0.573, 5.54], [1.319, 8.701, 9.816], [3.575, 5.255, 8.291], [0.416, 9.106, 6.964], [7.229, 4.605, 11.564], [7.108, 8.424, 6.543], [8.958, 6.091, 12.55], [5.492, 5.781, 6.176], [1.964, 9.177, 6.414], [6.808, 7.935, 10.675], [3.082, 9.085, 12.902], [1.657, 3.068, 8.179], [7.347, 8.009, 8.102], [0.826, 3.516, 11.174], [8.504, 6.188, 9.856], [6.373, 9.893, 6.384], [3.572, 6.469, 12.338], [2.056, 4.402, 11.762], [0.02, 9.034, 10.702], [0.985, 2.749, 5.165], [1.237, 5.369, 5.291], [7.374, 2.291, 10.529], [6.233, 7.219, 5.91], [6.572, 4.59, 5.85], [0.334, 4.105, 5.862], [8.055, 8.472, 13.043], [7.746, 9.598, 19.566], [2.357, 8.25, 22.015], [0.594, 3.316, 23.83], [4.106, 7.136, 22.302], [5.852, 5.729, 21.816], [0.594, 1.646, 20.133], [2.36, 1.636, 18.262], [7.61, 0.509, 23.767], [5.91, 0.24, 19.58], [4.102, 3.32, 23.828], [0.601, 0.507, 23.773], [4.1, 1.885, 22.303], [7.636, 3.348, 16.281], [0.606, 7.133, 22.308], [9.386, 5.65, 19.67], [7.598, 3.319, 23.826], [5.794, 4.075, 18.173], [5.616, 6.792, 18.214], [0.423, 9.654, 19.586], [7.569, 6.884, 20.052], [9.349, 4.469, 23.403], [8.11, 9.368, 16.788], [5.837, 5.445, 19.702], [2.345, 0.473, 21.818], [9.285, 0.355, 19.775], [0.449, 9.353, 16.613], [7.556, 2.992, 18.337], [2.348, 4.468, 23.403], [2.399, 0.271, 19.7], [5.85, 3.0, 22.008], [0.781, 8.204, 18.261], [4.099, 5.76, 23.769], [0.596, 1.882, 22.301], [4.113, 8.568, 23.83], [7.463, 7.971, 18.134], [0.688, 6.919, 20.124], [5.851, 4.47, 23.397], [7.606, 8.569, 23.828], [5.857, 8.253, 22.006], [4.124, 8.181, 18.705], [9.405, 4.352, 17.955], [9.349, 5.729, 21.822], [2.291, 5.481, 19.699], [0.339, 0.225, 13.905], [9.359, 9.721, 23.399], [9.36, 8.25, 22.014], [4.037, 4.358, 19.914], [0.544, 2.361, 16.373], [9.289, 1.582, 18.155], [0.611, 8.566, 23.835], [4.025, 6.86, 20.227], [4.058, 2.927, 18.396], [0.662, 2.878, 18.373], [7.602, 1.885, 22.297], [5.859, 9.718, 23.398], [7.677, 4.383, 19.822], [5.707, 9.277, 18.058], [5.854, 0.476, 21.816], [7.597, 5.761, 23.775], [7.606, 7.136, 22.302], [4.103, 0.509, 23.771], [2.347, 2.997, 22.018], [9.355, 0.476, 21.811], [2.343, 5.724, 21.82], [2.318, 4.159, 18.079], [4.192, 9.627, 20.103], [2.425, 6.847, 18.06], [4.166, 1.616, 20.074], [0.6, 5.758, 23.78], [2.358, 9.718, 23.403], [7.552, 1.64, 20.123], [9.348, 3.003, 22.01], [3.884, 0.106, 11.508], [5.91, 1.584, 18.005], [6.712, 0.4, 14.412], [6.823, 8.633, 15.14], [2.551, 9.359, 18.227], [8.868, 5.147, 15.969], [5.55, 8.121, 13.058], [9.568, 0.356, 16.039], [0.538, 4.376, 19.869], [5.889, 2.186, 15.563], [3.299, 5.583, 16.216], [1.665, 4.748, 15.116], [9.471, 7.16, 18.224], [3.932, 3.089, 16.25], [10.006, 7.517, 14.562], [7.488, 6.674, 16.408], [1.375, 8.764, 14.529], [2.079, 2.799, 14.986]]}, "structure_after_r2SCAN": {"cell_angstrom": [10.5, 10.5, 29.0], "elements": "Si O Si O O O O O O Si O O Si O O O Si O O O Si O O O Si O O O O O Si O Si Si Si Si Si Si O O O O O Si Si O O O Si O O Si O Si Si O O Si O Si O O O O Si O O O O O Si O O O O Hf O O O O Hf O O Hf O Hf Hf O O O O O Hf O Hf O Hf O Hf Hf Hf O Hf O Hf O Hf O Hf O O Hf O O Hf O Hf O O O O O O Hf Hf Hf Hf O O O O Hf O O O O O O O O O Hf O O Bi O O Ca O Bi O Bi O Ca Ca O O O O O Ca Bi", "tags": "110101100111101110000000111110101111000111001001001010011001101110010001122221121222121211112112111212122211222112112211121112211222222211112212111111111111111111", "positions_angstrom": [[8.655, 5.375, 11.166], [8.732, 1.495, 12.707], [9.562, 9.841, 6.452], [0.09, 8.277, 11.999], [8.583, 8.67, 5.844], [9.935, 4.416, 11.02], [0.662, 2.462, 12.232], [3.155, 3.699, 8.007], [9.185, 4.072, 5.747], [3.505, 5.302, 11.418], [2.608, 0.618, 9.811], [10.429, 0.201, 11.094], [8.044, 7.772, 9.516], [2.905, 9.26, 7.74], [4.153, 9.193, 10.125], [5.486, 3.456, 9.688], [2.771, 9.562, 9.31], [1.441, 1.63, 7.443], [7.373, 2.01, 5.927], [2.531, 6.176, 7.457], [7.741, 3.559, 6.378], [5.068, 5.57, 7.737], [2.299, 7.861, 5.516], [6.284, 1.317, 8.198], [10.284, 1.099, 12.435], [1.275, 3.05, 9.738], [9.282, 8.786, 9.735], [4.703, 4.318, 11.864], [6.643, 10.482, 11.763], [8.574, 0.166, 7.469], [6.812, 8.879, 12.0], [7.752, 3.458, 8.034], [3.973, 8.01, 13.121], [6.76, 2.631, 9.05], [6.131, 3.553, 11.269], [7.146, 1.2, 12.794], [7.122, 0.737, 6.942], [2.515, 6.272, 5.839], [0.587, 4.054, 7.463], [3.677, 7.831, 14.689], [6.169, 2.511, 12.638], [3.482, 5.662, 9.842], [2.121, 0.061, 5.539], [1.067, 1.28, 5.874], [9.468, 7.704, 13.023], [4.037, 5.784, 5.363], [10.129, 0.573, 5.54], [1.426, 8.805, 9.841], [3.575, 5.255, 8.291], [0.416, 9.106, 6.964], [7.224, 4.752, 11.506], [7.108, 8.424, 6.543], [8.93, 6.283, 12.498], [5.492, 5.781, 6.176], [1.964, 9.177, 6.414], [6.914, 8.07, 10.65], [3.125, 9.361, 12.707], [1.657, 3.068, 8.179], [7.347, 8.009, 8.102], [0.854, 3.671, 11.151], [8.564, 6.27, 9.807], [6.373, 9.893, 6.384], [3.617, 6.699, 12.25], [2.052, 4.598, 11.741], [0.078, 9.162, 10.625], [0.985, 2.749, 5.165], [1.237, 5.369, 5.291], [7.382, 2.402, 10.515], [6.233, 7.219, 5.91], [6.572, 4.59, 5.85], [0.334, 4.105, 5.862], [8.12, 8.703, 12.978], [7.912, 10.184, 19.304], [2.515, 8.859, 21.774], [0.752, 3.925, 23.589], [4.264, 7.745, 22.06], [6.009, 6.338, 21.575], [0.748, 2.238, 19.893], [2.52, 2.194, 18.026], [7.768, 1.118, 23.526], [6.071, 0.807, 19.34], [4.26, 3.929, 23.587], [0.758, 1.116, 23.531], [4.258, 2.494, 22.062], [7.741, 3.816, 16.061], [0.764, 7.742, 22.067], [9.546, 6.2, 19.44], [7.756, 3.928, 23.585], [5.942, 4.64, 17.967], [5.784, 7.367, 17.995], [0.566, 10.245, 19.34], [7.727, 7.475, 19.837], [9.506, 5.078, 23.162], [8.28, 9.836, 16.539], [5.989, 6.021, 19.474], [2.502, 1.082, 21.577], [9.443, 0.945, 19.544], [0.579, 9.792, 16.38], [7.707, 3.552, 18.102], [2.506, 5.077, 23.162], [2.544, 0.849, 19.464], [6.008, 3.61, 21.767], [0.944, 8.747, 18.068], [4.256, 6.369, 23.528], [0.754, 2.492, 22.06], [4.27, 9.177, 23.589], [7.641, 8.504, 17.938], [0.861, 7.51, 19.899], [6.009, 5.079, 23.156], [7.763, 9.178, 23.586], [6.014, 8.862, 21.765], [4.281, 8.766, 18.462], [9.571, 4.887, 17.712], [9.507, 6.338, 21.581], [2.453, 6.06, 19.47], [0.333, 0.354, 13.752], [9.517, 10.33, 23.158], [9.517, 8.86, 21.773], [4.187, 4.941, 19.69], [0.714, 2.891, 16.14], [9.444, 2.14, 17.922], [0.768, 9.175, 23.594], [4.18, 7.454, 19.986], [4.217, 3.488, 18.184], [0.808, 3.442, 18.123], [7.759, 2.494, 22.056], [6.017, 10.327, 23.157], [7.84, 4.978, 19.573], [5.868, 9.848, 17.804], [6.011, 1.085, 21.575], [7.755, 6.37, 23.534], [7.764, 7.745, 22.061], [4.26, 1.118, 23.53], [2.505, 3.606, 21.777], [9.512, 1.085, 21.57], [2.5, 6.334, 21.579], [2.477, 4.717, 17.854], [4.356, 10.212, 19.854], [2.581, 7.402, 17.825], [4.324, 2.2, 19.845], [0.758, 6.367, 23.539], [2.515, 10.327, 23.162], [7.704, 2.229, 19.887], [9.506, 3.612, 21.768], [3.973, 0.375, 11.37], [6.056, 2.138, 17.776], [6.8, 0.689, 14.291], [6.844, 9.02, 15.04], [2.689, 9.926, 18.016], [8.99, 5.616, 15.705], [5.595, 8.371, 12.955], [9.699, 0.795, 15.806], [0.699, 4.96, 19.632], [6.03, 2.6, 15.356], [3.436, 6.009, 16.051], [1.865, 5.206, 14.834], [9.629, 7.708, 18.022], [4.105, 3.595, 16.03], [10.074, 7.678, 14.472], [7.637, 7.141, 16.217], [1.429, 8.968, 14.38], [2.269, 3.258, 14.779]]}, "run_times": ["melt and quench of 2 cells with the learned potential PET-MAD, 64 runs (162 atoms): 3,067 to 6,773 s each on 4 vCPUs (AMD EPYC, Intel Xeon).", "r²SCAN relaxation, 128 runs (162 atoms): 112 to 903 s each on 16 vCPUs (AMD EPYC, Intel Xeon).", "HSE06 single point, 4 runs (162 atoms): 463 to 796 s each on 16 vCPUs (AMD EPYC)."]}